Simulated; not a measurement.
{"formula": "WRu3", "space_group": "P-6m2", "property": "orbital make-up of the electronic states", "method": {"name": "r²SCAN, with Löwdin's projections of the states", "program": "our DFT code", "known_error": "In our tests on 61 crystals, our DFT code and VASP agreed within 0.05 eV on a centre and 1 point on a share nine times in ten, but another choice of orbitals often changes a share by 10 to 60% of itself, and typically moves a centre by 0.1 eV, or by 0.3 for an early metal's d and 0.7 for a metal's p."}, "notes": ["Our DFT code projects the states on free atoms' orbitals, made orthogonal by Löwdin's method, and our own script averages over energy, so counts and shares are approximate.", "A shell's centre is the mean energy of the middle 80% of its filled states, over all its element's atoms, and its marks are the means around their 10% and 90% points. Its count includes its share of the bonds, so a formally empty shell has one too.", "Energies are from the Fermi level, and states are counted down to −12 eV, or −17 for W 5d. A shell may have gaps between its marks, so its centre is a mean and needn't be a level. Weight in a distant band can pull a mark far out, and the centre too.", "Densities of states are of both spins, and are converged to about 5%, except beside narrow peaks and in dips. Those at the Fermi level are averaged over about 0.1 eV, so beside a steep edge they take in its tail.", "The rest of the states lies in shells that aren't named, such as most elements' outer s, or in no orbital, as between the atoms. Most metals' empty p shells aren't projected on, so their neighbours' counts and shares take in part of that weight.", "These states are calculated without spin–orbit coupling, which would split W 5d."], "caution": "The crystal's structure or ground state is in some doubt; see the notes after the results.", "values": {"filled_shells": {"W 5d": {"electrons_per_atom": 4.9, "centre_eV": -2.86, "lower_mark_eV": -5.5, "upper_mark_eV": -0.6}, "Ru 4d": {"electrons_per_atom": 7.2, "centre_eV": -3.04, "lower_mark_eV": -5.5, "upper_mark_eV": -0.8}}, "states_at_the_fermi_level_per_eV_per_atom": 0.98, "mean_states_per_eV_per_atom_in_ranges_from_the_fermi_level": {"−1.5 to 0 eV": 1.12, "−0.3 to 0 eV": 0.99, "0 to 0.3 eV": 0.85, "0 to 1.5 eV": 0.86}, "shares_at_the_fermi_level_percent": {"Ru 4d": 72, "W 5d": 20, "the rest": 8}, "states_at_the_fermi_level_per_eV_per_atom_of_its_element": {"W 5d": 0.78, "Ru 4d": 0.94}}, "structure": {"cell": {"a": 2.737, "c": 8.707}, "sites": [["W", "1a", 0, 0, 0], ["Ru", "1b", 0, 0, 0.5], ["Ru", "2h", "1/3", "2/3", 0.2563]], "relaxed_in": "r²SCAN", "starting_structure": "an ordered model of a disordered alloy, made by putting other elements into a structure from the Materials Project or the Crystallography Open Database and relaxing it with the learned potential PET-OMat"}, "ground_state": {"method": "r²SCAN", "program": "our DFT code", "energy_above_hull_meV_per_atom": 131, "magnetic_order": "none"}, "notes_on_the_results": {"notes": ["Within 1.5 eV of the Fermi level the density of states, per eV and atom and averaged over about 0.1 eV, is highest (1.65) at −1.10 eV. It stays above half of that from −2.88 to +0.18 eV. Within 1.5 eV of the Fermi level it is lowest (0.74) at +0.80 eV.", "The remaining notes are on the crystal's structure and ground state.", "The crystal lies 131 meV per atom above another structure of this formula, one from the Materials Project in space group P6_3/mmc."]}, "run_times": {"this_property": ["Our DFT code, r²SCAN single point with density of states (4 atoms, 900 k-points, 5,832-point k-mesh for the density of states): 26 s on 4 vCPUs (AMD EPYC)."]}}